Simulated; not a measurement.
{"formula": "Cd3MnCl8", "space_group": "R-3m", "property": "magnetic ordering temperature, exchange couplings and magnons", "method": {"name": "r²SCAN+U+rVV10 (U = 1.7 eV on Mn) fit to collinear orders' energies, with a classical Monte Carlo", "program": "The DFT code and UppASD 6.0.2", "known_error": "On oxides and fluorides with a U it was mostly too low, and came within a quarter of the measured ordering temperature for 7 of 9 in our first test but only 1 of 11 in a second, where it gave 0.1 to 2 times the measured one, and it was far too high for a ferromagnetic iodide."}, "notes": ["These values belong to the calculated collinear order, which may well not be the real one, and another order would have others.", "The couplings are from the energies of collinear orders, with the relaxed crystal held. 6 runs were made, in cells of up to 24 atoms. The k-meshes have 18 points.", "The model leaves out anisotropy, which can hold a collinear order against a small gain.", "The Curie–Weiss temperature is much rougher than an ordering temperature, and can have the wrong sign where couplings compete.", "A coupling's neighbours are the number of such pairs that an atom of its first site has, on average.", "With the same couplings, quantum spins S would have mean-field and Curie–Weiss temperatures (S + 1)/S times as large as these classical ones.", "With a U the couplings and magnons may still be too strong. Classical spins order too low, which can hide that in the temperature.", "The remaining notes are on the crystal's structure and ground state.", "In our tests on five chlorides and bromides, the gap in r²SCAN with a U was up to 1.5 eV too narrow.", "r²SCAN+U+rVV10 can choose the wrong magnetic order, or give one to a crystal that really has none."], "caution": "Some of these results are doubtful; see the notes after them.", "structure": {"cell": {"a": 7.6, "c": 17.451}, "sites": [["Cd", "9d", 0.5, 0, 0.5], ["Mn", "3b", 0, 0, 0.5], ["Cl", "6c", 0, 0, 0.249], ["Cl", "18h", 0.162, 0.838, 0.5813]], "relaxed_in": "r²SCAN+U+rVV10 (U = 1.7 eV on Mn)", "starting_structure": "a calculated one from the Alexandria database"}, "values": {"neel_temperature_K": null, "mean_field_temperature_K": null, "curie_weiss_temperature_K": -4.4, "model_keeps_the_order": false, "magnon_bandwidth_meV": null, "mean_spins_with_what_they_induce_μB": {"Mn": 5.0}, "chief_couplings": [{"pair": "Mn–Mn", "distance_Å": 7.29, "neighbours": 6, "spins": "67% opposed", "J_meV": -0.08}, {"pair": "Mn–Mn", "distance_Å": 7.6, "neighbours": 6, "spins": "67% opposed", "J_meV": -0.11}]}, "ground_state": {"method": "r²SCAN+U+rVV10", "program": "dft", "energy_above_hull_meV_per_atom": 3, "magnetic_order": "antiferromagnetic"}, "notes_on_the_results": {"notes": ["They are fitted to E = −Σ J e·e over pairs of unit vectors, so a positive J favours parallel spins. There are 2 couplings, out to 7.6 Å, which take in those of longer bonds. The fit misses the energies by 0.00 meV per spin, where those energies span 0.76 meV per spin.", "All of one atom's couplings add up to: Mn +0.38 meV. In such a sum each counts as positive where it favours this order. In the model, parallel spins lie 0.76 meV per spin above this order, with the structure held.", "Cooled in UppASD, the model ends in a spiral or canted state, 0.01 meV per spin below this order. That gain is 3.4% of the cooled state's energy. In that state the Mn–Mn pairs at 7.60 Å that are parallel in this order have a mean cosine of +0.42, and the Mn–Mn pairs at 7.60 Å that are opposed in this order have a mean cosine of −0.84.", "In a classical Monte Carlo (UppASD) the cooled state orders at 0.49 K, against 1.5 K in mean field. Since that state isn't the collinear order that was calculated, neither of its temperatures is given as a value. In one direction the order has next to no stiffness, so the Monte Carlo's figure depends much on the shape of the sample that was simulated, and isn't given as a value.", "The remaining notes are on the crystal's structure and ground state.", "The crystal's relaxation began in space group C2/m with 12 atoms in the primitive cell, and ended within 0.03 Å of the higher symmetry of space group R-3m.", "The spins lie 7.3 Å or more apart and hardly couple, so they would be paramagnetic at all but the lowest temperatures."]}, "run_times": {"this_property": ["r²SCAN+U+rVV10 single point, 6 runs (24 atoms, 18 k-points, spin-polarised): 15 to 25 s each on 16 vCPUs (Intel Xeon), summing to 1.8 min.", "UppASD, classical Heisenberg Monte Carlo temperature scan with the model's ground state (2 spins and 12 couplings per cell, supercells of some thousands of spins): 21 s on 16 vCPUs (Intel Xeon).", "Together these used 35 vCPU-minutes."]}}